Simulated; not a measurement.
{"formula": "CaZn(AsO4)(OH)", "space_group": "P2_12_12_1", "property": "refractive index and optical absorption", "method": {"name": "r²SCAN by independent particles, moved to HSE06's gap, without excitons, local fields, phonons or spin–orbit coupling", "program": "dft", "known_error": "In our tests on 54 crystals with direct gaps over 1.2 eV, it missed the refractive index measured below the gap by 3% on average, while Abbe numbers were about a quarter too high, and absorption near the edge was often only half the measured."}, "notes": ["The remaining notes are on the crystal's structure and ground state.", "The gap in r²SCAN is typically 20 to 30% too narrow, by our tests."], "values": {"refractive_index_at_long_wavelengths": 1.76, "electronic_permittivity": 3.1, "refractive_index_at_589_nm": 1.78, "refractive_index_at_589_nm_by_polarisation": {"along a": 1.78, "along b": 1.77, "along c": 1.79}, "birefringence_at_long_wavelengths": 0.026, "birefringence_at_589_nm": 0.027, "abbe_number": 54, "onset_of_direct_absorption_at_1_per_μm_eV": 5.74, "onset_above_band_gap_eV": 0.87, "onset_of_direct_absorption_at_10_per_μm_eV": 6.45, "direct_absorption_at_589_nm_per_μm": 0, "efficiency_of_an_ideal_solar_cell_0.5_μm_thick_by_direct_absorption_percent": 0.0}, "measured": ["Measured: refractive index 1.763 (austinite, at 589 nm, middle principal value).", "Measured: refractive index 1.783 (austinite, at 589 nm, greatest principal value).", "Measured: refractive index 1.759 (austinite, at 589 nm, least principal value)."], "structure": {"cell": {"a": 5.922, "b": 7.496, "c": 9.03}, "sites": [["Ca", "4a", 0.024, 0.1308, 0.1718], ["Zn", "4a", 0.242, 0.2647, 0.5064], ["H", "4a", 0.0218, -0.0059, 0.4796], ["As", "4a", 0.0172, 0.624, 0.6766], ["O", "4a", 0.0083, 0.1079, 0.4272], ["O", "4a", 0.0108, 0.9482, 0.9424], ["O", "4a", 0.0916, 0.793, 0.5623], ["O", "4a", 0.2309, 0.152, 0.7324], ["O", "4a", 0.2433, 0.6036, 0.791]], "relaxed_in": "r²SCAN", "starting_structure": "a measured one from the Crystallography Open Database"}, "ground_state": {"method": "r²SCAN", "program": "dft", "energy_above_hull_meV_per_atom": 0, "magnetic_order": "none"}, "notes_on_the_results": {"notes": ["Every transition is moved up by 1.37 eV, which makes the least direct gap 4.87 eV, as in HSE06. That is also its band gap.", "The transition across r²SCAN's least direct gap, at Γ, is weak: its Kane energy 2|p|²/m is 0.01 eV, as a mean over polarisations (0.00 along a, 0.00 along b and 0.04 along c). The first transition at that point whose mean Kane energy is 1 eV or more lies 1.28 eV higher.", "Direct absorption that is under 1 per μm, but can still matter in a thick piece, begins at the least direct gap of 4.87 eV.", "Some polarisation reaches 1 per μm at 5.64 eV, and at 6.00 eV all of them do, a spread of 0.37 eV. By axis, it is first reached at 5.64 eV along a, 6.00 eV along b and 5.67 eV along c.", "Up to 12 eV, the mean ε₂, smoothed, has a peak of 3.7 at 10.4 eV.", "The onsets share the error of HSE06's gap. In our tests on crystals other than halides to which it gave 4 to 6 eV, HSE06 missed 14 measured band gaps by 0.4 eV on average, nearly always too narrow, and 28 edges of absorption by as much, either way."]}, "run_times": {"this_property": ["HSE06 single point with band energies (36 atoms, 18 k-points, bands at 1 k-point): 94 s on 16 vCPUs (AMD EPYC).", "r²SCAN single point with independent-particle optics, 2 runs (36 atoms, 54 k-points): 75 s (1 k-point for the optics, 77 empty bands) and 25 min (113 empty bands) on 4 vCPUs (AMD EPYC).", "Together these used 2.2 vCPU-hours."]}}